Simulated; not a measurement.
{"formula": "Y3NiPd2", "space_group": "P4/mmm", "property": "electric field gradients and quadrupole couplings", "method": {"name": "r²SCAN", "program": "dft", "known_error": "In our tests on 74 crystals, 83 quadrupole couplings of various elements lay typically 10% from the measured ones, and within 25% four times in five, though small ones can be far off."}, "caution": "Some of these results are doubtful; see the notes after them.", "structure": {"cell": {"a": 3.45, "c": 10.414}, "sites": [["Y", "1a", 0, 0, 0], ["Y", "2g", 0, 0, 0.3412], ["Ni", "1d", 0.5, 0.5, 0.5], ["Pd", "2h", 0.5, 0.5, 0.1689]], "relaxed_in": "r²SCAN", "starting_structure": "a calculated one from the Alexandria database"}, "values": {"sites": null}, "ground_state": {"method": "r²SCAN", "program": "dft", "energy_above_hull_meV_per_atom": 46, "magnetic_order": "none"}, "notes_on_the_results": {"notes": ["The gradients are for atoms at rest. Vzz is the tensor's principal value of largest size, in 10²¹ V/m², and η its asymmetry. C_Q is the size of eQVzz/h, for ⁶¹Ni, which has spin 3/2 and Q = +162 mb (Stone, IAEA, INDC(NDS)-0833, 2021). A site's number counts its element's sites in the structure's order. None is given as a value, since a gradient at Ni didn't settle.", "The gradient at Ni didn't settle, since its Vzz of about +0.55 changes by 0.25 on a coarser mesh of k-points.", "Vzz at other sites: Y1 −0.57, Y2 +0.23, Pd −0.75. Vzz at Y2 is unsure, since it changes much with the k-points.", "At another element's site that isn't called unsure, a coarser mesh of k-points may change the gradient by up to a quarter, or by 0.04 × 10²¹ V/m² where it is small.", "The remaining notes are on the crystal's structure and ground state.", "Another structure of this formula, one built by analogy with a form of Dy₃NiPd₂, in space group P2_1/m, lies 31 meV per atom below the crystal."]}, "run_times": {"this_property": ["r²SCAN single point with electric field gradients (6 atoms, 3,240 k-points): 19 s on 16 vCPUs (Intel Xeon).", "r²SCAN single point with electric field gradients (6 atoms, 1,452 k-points): 36 s on 4 vCPUs (Intel Xeon).", "Together these used 7.5 vCPU-minutes."]}}